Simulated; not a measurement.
{"formula": "InSbO4", "space_group": "P2_1/c", "property": "point defect", "of": {"defect": "interstitial In"}, "method": {"name": "HSE06 supercell at one k-point, with the atoms held where r²SCAN left them after a search in PBEsol, and corrected for its size", "program": "VASP 6.6.1, with our DFT code for the band gap and the permittivities, and pydefect 0.10.1 for the correction"}, "notes": ["Charges from +3 to +1 were calculated, in a supercell of 72 atoms whose images lie 9.6 Å apart. There, at one mean-value k-point, away from Γ, VASP relaxed nine defect structures with PBEsol, and then, with r²SCAN, the best at each charge that the defect held. A relaxation stops, often at its first step in the second functional, once it is predicted to gain under 4 meV more in the first or 8 meV in the second, and that gain is counted. One that runs out of steps may have up to 50 meV left. The size correction (after Kumagai and Oba) uses a static permittivity of 9.8 to 13.0 by axis.", "Only its likeliest places were calculated, so a lower one may have been missed. Only the nearest neighbours are listed, so longer bonds may be left out.", "The remaining notes are on the crystal's structure and ground state.", "The gap of an oxide of Zn, Cd, In or tetravalent Sn in r²SCAN is often half the real one."], "caution": "Some of these results are doubtful; see the notes after them.", "structure": {"cell": {"a": 5.754, "b": 4.802, "c": 5.691, "beta": 111.22}, "sites": [["In", "2a", 0, 0, 0], ["Sb", "2d", 0.5, 0, 0.5], ["O", "4e", 0.1712, 0.1714, 0.3686], ["O", "4e", 0.3631, 0.7141, 0.6737]], "relaxed_in": "r²SCAN", "starting_structure": "a calculated one from the Alexandria database"}, "values": {"host_band_gap_eV": 2.74, "stable_charges": [3, 2, 1, 0], "further_charges_may_be_stable": true, "transition_levels": [{"charges": "+3/+2", "above_valence_band_eV": 2.53, "below_conduction_band_eV": 0.21, "kind": "shallow donor"}, {"charges": "+2/+1", "above_valence_band_eV": 2.64, "below_conduction_band_eV": 0.1, "kind": "shallow donor"}, {"charges": "+1/0", "above_valence_band_eV": 2.71, "below_conduction_band_eV": 0.02, "kind": "shallow donor"}]}, "ground_state": {"method": "r²SCAN", "program": "our DFT code", "energy_above_hull_meV_per_atom": 0, "magnetic_order": "none"}, "notes_on_the_results": {"notes": ["VASP then ran HSE06 on two of the defect's structures and on the perfect cell, with the atoms held. Those are the states that were stable in r²SCAN or might become so, and the hybrid hasn't tested any other charge. The valence-band top is the perfect cell's highest level, moved by r²SCAN's step from its k-point to the true top, and the gap of 2.7 eV is HSE06's by our DFT code. These values leave out spin–orbit coupling, which hardly changes the ground state's gap.", "As the Fermi level rises through the gap, the defect's charge goes from +3 to +2, then +1, then 0. (+3/+2) is shallow: no deeper state of its electron was found, and a hydrogen-like model with a calculated band mass of 0.24 free-electron masses binds it by roughly 0.21 eV. (+2/+1) is shallow: no deeper state of its electron was found, and a hydrogen-like model with a calculated band mass of 0.24 free-electron masses binds it by roughly 0.095 eV. (+1/0) is shallow: no supercell had that charge, and a hydrogen-like model with a calculated band mass of 0.24 free-electron masses binds it by roughly 0.024 eV. No negative state was found to be stable in the gap.", "Counting from the valence-band top, the study from r²SCAN's energies, in the same gap, has (+3/+2) shallow, about 0.21 eV from the conduction-band bottom by a hydrogen-like model; (+2/+1) shallow, about 0.095 eV from the conduction-band bottom by a hydrogen-like model; (+1/0) shallow, about 0.024 eV from the conduction-band bottom by a hydrogen-like model.", "At a charge of +3, it has 5 O at 2.00 to 2.41 Å, and one In atom has moved 1.6 Å away from it.", "In HSE06 some of the charge is in a band at a charge of +2, so that state is left out.", "No run was made at a charge of 0, so a deeper state there isn't ruled out. No run was made at a negative charge, since the search stops where PBEsol shows no level of the defect's own for more electrons, so such a state isn't ruled out.", "These further numbers aren't settled. A state at a charge of +2 isn't counted, since some of the charge is in a band. If it is counted, then by HSE06's own states, at +3 and +2, (+3/+2) lies 0.35 eV inside the conduction band. The energy of so spread an electron depends on the cell. At its one k-point, the perfect crystal's lowest empty level lies 0.95 eV above the conduction-band bottom, and the electron gains up to 0.15 eV by exchange with itself.", "A shallow level's depth isn't the hybrid's own, since the model takes its mass and permittivity from the study in r²SCAN. HSE06 often makes so wide a gap too narrow, by a few tenths of an eV or, in the widest, by over 2 eV, so levels may lie further from one edge or both than is given, and one just inside the true gap may be missed."], "on_the_method": {"known_error": "This sort of defect wasn't checked systematically, but donors' levels deeper than 0.1 eV were 0.3 eV from measured ones on average, and anion vacancies' 0.5 eV."}}, "run_times": {"this_property": ["Our DFT code, r²SCAN single point (12 atoms, 64 k-points): 11 s on 4 vCPUs (AMD EPYC).", "Our DFT code, HSE06 single point (12 atoms, 64 k-points): 28 s on 16 vCPUs (AMD EPYC).", "Our DFT code, r²SCAN single point with band energies (12 atoms, 126 k-points, bands at 4 k-points): 13 s on 4 vCPUs (AMD EPYC).", "Our DFT code, r²SCAN DFPT Γ-point phonons, permittivity and Born charges with their ground state (12 atoms, 96 k-points, further k-points of its own for the field's response): 83 s on 16 vCPUs (AMD EPYC).", "pydefect, finite-size charge corrections, 14 runs: 2 to 6 s each on 4 vCPUs, summing to 38 s.", "Its runs, timed or not, include those on the perfect crystal, and the semilocal search for the defect's structures."]}}